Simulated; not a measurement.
{"formula": "SrVCoAs2", "space_group": "I-4m2", "property": "magnetic ground state among collinear orders", "method": {"name": "r²SCAN", "program": "dft", "known_error": "On metals of V to Ni other than oxides and halides in our tests, it told rightly whether a magnet has a net moment or is an antiferromagnet in 82 of 96, made strong magnets' net moments 14% too large on average, and gave moments to 13 of 22 that have no magnetic order. Its competing phases and elements may have used any of our builds. Put on one zero, their energies agreed within 0.13 meV per atom in nine of ten, but about one magnetic run in fifty ended in another state."}, "notes": ["The moments are spins alone, and a site's is that within a sphere whose radius is about 0.4 of its atom's shortest bond.", "The polarisation is averaged over about 0.1 eV.", "r²SCAN puts the magnetic metals Cr, Fe and Co too low in energy beside many of their compounds, so one that has been made can seem unstable, most of all where that element is among its competing phases.", "r²SCAN can give a metal moments that are too large, or that the real one lacks, and can choose the wrong order."], "caution": "Some of these results are doubtful; see the notes after them.", "structure": {"cell": {"a": 3.912, "c": 13.088}, "sites": [["Sr", "2a", 0, 0, 0], ["V", "2c", 0, 0.5, 0.25], ["Co", "2d", 0, 0.5, 0.75], ["As", "4e", 0, 0, 0.3619]], "relaxed_in": "r²SCAN", "starting_structure": "a calculated one from the Alexandria database"}, "values": {"magnetic_order": "ferrimagnetic", "kind_of_order_is_decided_in_this_method": true, "net_moment_μB_per_formula_unit": 0.0, "site_moments_μB": {"V": 1.56, "Co": -1.71, "As": -0.07}, "spin_polarisation_at_fermi_level_percent": 100, "whole_band_gap_of_the_insulating_spin_eV": 0.33, "list_of_orders": [{"order": "the ground state's order (spins opposed in all of the Co–V pairs at 2.78 Å, none of the Co–Co pairs at 3.93 Å and all of the Co–V pairs at 6.37 Å)", "energy_meV_per_magnetic_atom": -24}, {"order": "spins opposed in all of the Co–V pairs at 2.78 Å, none of the Co–Co pairs at 3.93 Å and half of the Co–V pairs at 6.37 Å", "energy_meV_per_magnetic_atom": -20}, {"order": "spins opposed in all of the Co–V pairs at 2.78 Å, none of the Co–Co pairs at 3.93 Å and none of the Co–V pairs at 6.37 Å", "energy_meV_per_magnetic_atom": -16.5}, {"order": "parallel spins (1.3 μB on Co)", "energy_meV_per_magnetic_atom": 0}]}, "ground_state": {"method": "r²SCAN", "program": "dft", "energy_above_hull_meV_per_atom": 39}, "notes_on_the_results": {"notes": ["By their coarse meshes of k-points, the list's energies can be several meV off.", "Spins are opposed in all of the Co–V pairs at 2.77 Å and in none of the Co–Co pairs at 3.91 Å.", "This is the lowest state found from 11 collinear starts. The list's distances and energies, per V or Co atom, are from rougher runs with fewer k-points, on the structure relaxed from parallel spins. With the two compared states relaxed and with the full k-points, this state lies 33 meV per V or Co atom below parallel spins. The list leaves out further states, from −11.4 up.", "It is a half-metal, with its gap in the spin of the negative moments."]}}